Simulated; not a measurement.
{"formula": "Sr2Al6O11", "space_group": "Pnnm", "property": "point defect", "of": {"defect": "O vacancy", "site": ["O", "8h", 0.1504, 0.9513, 0.163]}, "method": {"name": "r²SCAN supercell at one k-point, searched from several starting structures in PBEsol, corrected for its size, and set against HSE06's band edges, with the energies of the states that are stable or nearly so from a larger supercell of 304 atoms", "program": "VASP 6.6.1, with our DFT code for the band edges and the permittivity, and pydefect 0.10.1 for the correction", "known_error": "Seven anion vacancies' levels were 0.6 eV from measured ones on average; formation energies were 0.5 eV off for Schottky and Frenkel pairs, nearly all in halides, and a like calculation of neutral oxygen vacancies was 0.8 eV off; those tests had no larger supercell."}, "notes": ["The remaining notes are on the crystal's structure and ground state.", "The gap in r²SCAN is typically 20 to 30% too narrow, by our tests."], "caution": "Some of these results are doubtful; see the notes after them.", "values": {"host_band_gap_eV": 5.93, "stable_charges": [2, 1, 0], "further_charges_may_be_stable": true, "transition_levels": [{"charges": "+2/+1", "above_valence_band_eV": 3.15, "below_conduction_band_eV": 2.79}, {"charges": "+1/0", "above_valence_band_eV": 3.71, "below_conduction_band_eV": 2.23}], "formation_energy_with_fermi_level_at_valence_band_top_eV": {"+2": -5.54, "+1": -2.4, "0": 1.31}, "formation_energy_with_fermi_level_in_mid_gap_eV": 0.39, "growth_for_these_energies": {"favours_the_defect": "most", "chemical_potentials_from_elements_at_0_K_eV": {"O": -5.54}, "in_equilibrium_with": ["solid SrAl₂O₄ from the Materials Project", "solid SrAl₄ from the Materials Project"]}, "opposite_growth": {"chemical_potentials_from_elements_at_0_K_eV": {"O": -1.1}, "in_equilibrium_with": ["O₂ gas at 1000 K and 1 bar"], "adds_to_formation_energy_eV": 4.43}, "unpaired_electrons": {"+2": 0, "+1": 1, "0": 0}, "capture_of_a_carrier": {"charge_before": 1, "captures": "hole", "zero_phonon_line_eV": 3.14, "relaxation_energy_eV": 1.74, "mean_phonon_energy_meV": 57, "huang_rhys_factor": null, "classical_barrier_to_nonradiative_capture_eV": 0.28, "emission_peak_if_radiative_eV": 1.41, "emission_width_at_300_K_eV": 0.83}}, "structure": {"cell": {"a": 4.883, "b": 21.936, "c": 8.404}, "sites": [["Sr", "4g", 0.0392, 0.1545, 0], ["Sr", "4g", 0.3818, 0.6386, 0], ["Al", "2a", 0, 0, 0], ["Al", "2c", 0, 0.5, 0], ["Al", "4e", 0, 0, 0.3331], ["Al", "8h", 0.0085, 0.4256, 0.321], ["Al", "8h", 0.1191, 0.286, 0.2054], ["O", "4g", 0.062, 0.2966, 0], ["O", "4g", 0.3294, 0.4551, 0], ["O", "4g", 0.3267, 0.0558, 0], ["O", "8h", 0.0033, 0.6537, 0.3187], ["O", "8h", 0.0246, 0.7843, 0.2629], ["O", "8h", 0.1504, 0.9513, 0.163], ["O", "8h", 0.1773, 0.5482, 0.1583]], "relaxed_in": "r²SCAN", "starting_structure": "a measured one from the Crystallography Open Database"}, "ground_state": {"method": "r²SCAN", "program": "our DFT code", "energy_above_hull_meV_per_atom": 0, "magnetic_order": "none"}, "notes_on_the_results": {"notes": ["Charges from +2 to 0 were calculated, in a supercell of 152 atoms whose images lie 9.7 Å apart. There, at one mean-value k-point, away from Γ, VASP relaxed 20 defect structures with PBEsol, and then, with r²SCAN, the best at each charge that the defect held. A relaxation stops, often at its first step in the second functional, once it is predicted to gain under 4 meV more in the first or 8 meV in the second, and that gain is counted. One that runs out of steps may have up to 50 meV left. The size correction (after Kumagai and Oba) uses a static permittivity of 9.9 to 11.2 by axis. Each of three sites of O had its own search through the charges. The numbers here are for the site O6, on which the defect costs least in r²SCAN, to within 0.1 eV, in mid-gap. Of the seven sites that O has, only three were calculated.", "Aligned by the mean electrostatic potential, HSE06's valence-band top lies 0.83 eV below r²SCAN's, and its conduction-band bottom 0.16 eV above r²SCAN's, whose gap is 4.95 eV with the supercell's settings. Unless it is said below, a deep level stays put while those edges move, so its depth changes by that edge's shift.", "With r²SCAN, VASP also relaxed the states that are stable or nearly so in a larger supercell, of 304 atoms whose images lie 12.9 Å apart, and corrected them likewise. That changed their energies by −0.01 eV at +2, 0.00 eV at +1 and +0.01 eV at 0. The results include those changes, while the structures, the relaxation that follows a capture and any other state's energy are the first cell's. Counting from the valence-band top, the first cell alone gave (+2/+1) at 3.13 eV; (+1/0) at 3.70 eV.", "At a charge of +2, one O atom nearby moves 1.8 Å, to lie between two empty sites, and then has 4 Al at 1.82 to 2.13 Å. At a charge of +1, with one unpaired electron, one O atom nearby moves 2.6 Å, into the empty site (so that the vacancy is then on that atom's site), and then has 3 Al at 1.77 to 1.88 Å. At a charge of 0, one O atom nearby moves 2.8 Å, into the empty site (so that the vacancy is then on that atom's site), and then has 3 Al at 1.77 to 1.92 Å.", "At a charge of +1 the defect can capture a hole from the valence-band top, which frees 3.14 eV. The atoms then move, by 7.3 amu^½ Å in mass-weighted distance, and give 1.74 eV to phonons, so the emission peaks at 1.41 eV. Of that relaxation, 0.21 eV is the correction for the cell's size, mostly for the ions' polarisation beyond it. The motion and its forces are only those within the cell. By the forces that set off that motion, the phonons' mean energy is 57 meV, and so the Huang–Rhys factor is 31. That makes the band 0.74 eV wide at half its height in the cold, and 0.83 eV at 300 K. The two states' parabolas cross 0.28 eV up, which is the classical barrier to capture without light. Any error in HSE06's gap passes into these energies. Stiff modes rule the phonons' mean energy, and far softer ones the atoms' motion, so that Huang–Rhys factor can't be trusted. The hole is taken from its band's edge, though by this method it first traps itself in this crystal, by 1.22 eV, which would lower the zero-phonon line by as much. In our tests in GaN, this method's emission peaks were 0.15 to 0.9 eV too low.", "No run was made at a negative charge, since the search stops where PBEsol shows no level of the defect's own for more electrons, so such a state isn't ruled out.", "The levels on the other sites are only for information, and are from r²SCAN's energies in the first supercell, counted from HSE06's valence-band top. On O1 it costs 0.82 eV more in mid-gap, and has (+2/+1) at 2.13 eV; (+1/0) at 2.63 eV. On O7 it costs 0.19 eV more in mid-gap, and has (+1/0) at 3.67 eV, though that isn't settled. On O7 the levels aren't settled, since at a charge of +2 a run didn't finish or didn't settle. Another site is within 0.1 eV of the cheapest somewhere in the gap, and its donor, acceptor and deepest levels may differ from the reported site's by over 0.25 eV, so the real crystal may have both sites' levels. So a lower state on another site may have been missed.", "O₂ is taken as no richer than at 1000 K and 1 bar, and all else is at 0 K. With the Fermi level less than 2.77 eV above the valence-band top its energy is below zero, so it would form until it had pushed the Fermi level back.", "At a charge of +1 and 0 the vacancy has moved from the site that is named to a neighbouring one, which may be of another kind. Only the nearest neighbours are listed, so longer bonds may be left out. An element's sites are numbered in the order in which the structure lists them. HSE06 often makes so wide a gap too narrow, by a few tenths of an eV or, in the widest, by over 2 eV, so levels may lie further from one edge or both than is given, and one just inside the true gap may be missed. The edges' error also passes into the formation energies of charged states, and of those with a shallow or localised carrier."]}, "run_times": {"this_property": ["Our DFT code, r²SCAN single point (76 atoms, 12 k-points): 35 s on 4 vCPUs (Intel Xeon 6975P-C).", "Our DFT code, HSE06 single point with band energies (76 atoms, 8 k-points, bands at 4 k-points): 5.3 min on 32 vCPUs (AMD EPYC).", "Our DFT code, r²SCAN single point with band energies (76 atoms, 24 k-points, bands at 4 k-points): 20 s on 16 vCPUs (AMD EPYC).", "Our DFT code, r²SCAN DFPT Γ-point phonons, permittivity and Born charges with their ground state (76 atoms, 12 k-points, further k-points of its own for the field's response): 8.7 min on 16 vCPUs (AMD EPYC).", "pydefect, finite-size charge corrections, 20 runs: 2 to 5 s each on 4 vCPUs, summing to 66 s.", "Its runs, timed or not, include those on the perfect crystal, and any on an element, but not those behind its hull of competing phases."]}}